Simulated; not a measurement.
{"formula": "Ca2ScMoO6", "space_group": "P2_1/c", "property": "dielectric response", "method": {"name": "r²SCAN+U (U = 2.7 eV on Mo) finite displacements for the vibrations and the Born charges, by forces and Berry phases, and HSE06 perturbation theory for the electronic permittivity, at 0 K, in its magnetic order", "program": "dft", "known_error": "In our tests of this method on magnetic insulators in which HSE06 gave a value, most of them with a U, the electronic permittivity was typically 5% from the measured one (12 crystals, whose mean errors reached 10%), and the static one typically 7% (15, many measured at room temperature, whose mean errors reached 21%), but no tested crystal had a moment on a 4d or 5d metal."}, "notes": ["Perturbation theory here doesn't take r²SCAN with spin, so the electronic permittivity is HSE06's, on the same structure.", "The indices and the reflectance, at normal incidence, hold well below the gap and above the vibrations, and the polarisability is by Clausius and Mossotti's relation. A single permittivity is a mean over directions, and the single index and the reflectance follow from the mean electronic permittivity. The principal indices are listed lowest first, and the birefringence is their spread.", "Tensors have x along a and y in the plane of a and b, and a Born tensor is that of the atom at its site's listed position, with a row for each direction of the field. An element's sites are numbered in the structure's order.", "The listed frequencies are harmonic, at Γ and transverse, with each degenerate set given once. Stability away from Γ wasn't calculated.", "The remaining notes are on the crystal's structure and ground state.", "The gap in r²SCAN+U may be too narrow, but a U on Mo or W can also open a gap in a crystal that is really a metal.", "r²SCAN+U can choose the wrong magnetic order, or give one to a crystal that really has none.", "A U can give moments to a compound with one d electron that really has none, as it does the metal SrVO₃, and VO₂, whose ions really pair."], "caution": "Some of these results are doubtful; see the notes after them.", "structure": {"cell": {"a": 5.444, "b": 5.632, "c": 9.607, "beta": 125.09}, "sites": [["Ca", "4e", 0.2431, 0.0535, 0.7518], ["Sc", "2a", 0, 0, 0], ["Mo", "2d", 0.5, 0, 0.5], ["O", "4e", 0.1685, 0.1877, 0.455], ["O", "4e", 0.2554, 0.7047, 0.4485], ["O", "4e", 0.3497, 0.0333, 0.2554]], "relaxed_in": "r²SCAN+U (U = 2.7 eV on Mo)", "starting_structure": "a calculated one from the Alexandria database"}, "values": {"static_permittivity": 30.1, "electronic_permittivity": 4.69, "ionic_permittivity": 25.4, "refractive_index": 2.17, "principal_refractive_indices": [2.15, 2.159, 2.187], "birefringence": 0.037, "reflectance_below_the_gap": 0.136, "electronic_polarisability_Å3_per_formula_unit": 15.9, "static_permittivity_tensor": [[32.2, 0, 1.9], [0, 27.8, 0], [1.9, 0, 30.2]], "electronic_permittivity_tensor": [[4.67, 0, 0.07], [0, 4.66, 0], [0.07, 0, 4.74]], "born_charges_e": [{"site": "Ca", "mean": 2.42, "tensor": [[2.52, 0.25, 0.1], [0.07, 2.4, 0.04], [-0.04, 0.13, 2.35]]}, {"site": "Sc", "mean": 4.81, "tensor": [[4.8, 0.42, -0.69], [-0.54, 4.76, 0.17], [0.63, 0.41, 4.88]]}, {"site": "Mo", "mean": 6.6, "tensor": [[6.97, -0.13, 0.62], [-0.63, 6.63, -0.33], [-0.16, -0.15, 6.19]]}, {"site": "O1", "mean": -2.75, "tensor": [[-3.52, 1.33, -0.3], [1.44, -2.95, 0.19], [-0.24, 0.1, -1.79]]}, {"site": "O2", "mean": -2.69, "tensor": [[-2.9, -1.18, -0.11], [-1.34, -3.48, -0.28], [-0.24, -0.27, -1.7]]}, {"site": "O3", "mean": -2.68, "tensor": [[-1.98, 0.07, 0.34], [0.2, -1.66, 0.22], [0.29, 0.05, -4.4]]}], "infrared_active_frequencies_cm-1": [121, 125, 141, 143, 158, 167, 174, 198, 210, 221, 235, 235, 272, 274, 285, 286, 304, 309, 316, 335, 366, 375, 388, 391, 435, 438, 468, 509, 519, 527, 533, 564, 566], "permittivity_that_each_adds": [0.38, 1.71, 1.68, 0.69, 3.31, 0.11, 0.04, 1.03, 0.08, 1.28, 1.07, 3.54, 2.32, 0.0, 0.66, 1.69, 0.31, 1.51, 0.46, 0.16, 0.27, 0.02, 0.73, 0.28, 0.05, 0.03, 0.03, 0.24, 0.44, 0.58, 0.13, 0.52, 0.07], "other_optical_frequencies_cm-1": [143, 174, 180, 181, 184, 208, 224, 242, 255, 278, 295, 319, 345, 358, 423, 425, 425, 452, 551, 557, 573, 704, 764, 789], "highest_polar_longitudinal_frequency_cm-1": 777}, "ground_state": {"method": "r²SCAN+U", "program": "dft", "energy_above_hull_meV_per_atom": 0, "magnetic_order": "ferromagnetic", "kind_of_order_is_decided_in_this_method": false}, "notes_on_the_results": {"notes": ["Of the 25.4 that the ions add to the mean permittivity, 3.54 comes from the vibration at 235 cm⁻¹ (kinetic energy 32% O, 24% Sc, 23% Mo and 20% Ca), 3.31 from that at 158 cm⁻¹ (37% Sc, 30% Ca, 18% O and 15% Mo) and 2.32 from that at 272 cm⁻¹ (33% O, 29% Mo and 29% Sc). The lowest vibration that adds 0.1 or more is at 121 cm⁻¹ (44% Mo, 29% O and 20% Ca), and adds 0.38. The polar vibrations' mean frequency, weighted by what each adds and taken over inverse squares, is 201 cm⁻¹.", "The lowest optical vibration's kinetic energy is 44% Mo, 29% O and 20% Ca, and the highest one's 100% O.", "Where the gap without exact exchange is narrow or closed, as it is here, HSE06's electronic permittivity can be far off.", "The structure's symmetry forbids piezoelectricity.", "For comparison, the crystal was relaxed again and calculated wholly in PBEsol, with a U of 4.38 eV on Mo. Its volume there is 1.3% smaller. Its gap on the k-mesh is then 0.73 eV. That gives a mean electronic permittivity of 5.61 and a static one of 31.8, with the lowest vibration at 118 cm⁻¹. That relaxation, and any run in PBEsol with phonons or Berry phases, count in this record's times, but not in its values.", "The remaining notes are on the crystal's structure and ground state.", "The magnetic order is undecided, since the lowest states are too close to rank with confidence.", "The gap depends on the order: in r²SCAN+U and on the same k-points, another state, with opposed spins and no net moment, has a gap that is 0.37 eV wider."]}, "run_times": {"this_property": ["r²SCAN+U finite-difference Γ-point phonons with their ground state (20 atoms, 96 k-points, spin-polarised): 24 min on 16 vCPUs (Intel Xeon).", "r²SCAN+U single point with Berry-phase polarisation, 31 runs (20 atoms, 245 k-points, spin-polarised): 22 s to 3.4 min each on 16 vCPUs (Intel Xeon), summing to 64 min.", "HSE06 single point (20 atoms, 36 k-points, spin-polarised): 5.1 min on 16 vCPUs (Intel Xeon).", "HSE06 DFPT permittivity and Born charges with their ground state (20 atoms, 36 k-points, further k-points of its own for the field's response, spin-polarised): 13 min on 32 vCPUs (Intel Xeon).", "PBEsol+U single point, 4 runs (20 atoms, spin-polarised): from 11 s (24 k-points, light settings) to 22 s (36 k-points) on 4 vCPUs (AMD EPYC), summing to 62 s.", "PBEsol+U single point, 2 runs (20 atoms, spin-polarised): 17 s (192 k-points) and 17 s (168 k-points) on 16 vCPUs (AMD EPYC).", "PBEsol+U search for the lowest filling of the orbitals, 2 runs (20 atoms, 12 k-points, spin-polarised, light settings): 10 s to 2.7 min each on 4 vCPUs (AMD EPYC).", "PBEsol+U relaxation (20 atoms, 72 k-points, spin-polarised, 7 steps): 20 s on 16 vCPUs (AMD EPYC).", "PBEsol+U single point with band energies, 3 runs (20 atoms, 168 k-points, spin-polarised): from 16 s (bands at 20 k-points) to 33 s (bands at 166 k-points) on 16 vCPUs (AMD EPYC), summing to 67 s.", "PBEsol+U DFPT Γ-point phonons, permittivity and Born charges with their ground state (20 atoms, 96 k-points, further k-points of its own for the field's response, spin-polarised): 10 min on 16 vCPUs (Intel Xeon).", "Together these used 35 vCPU-hours."]}}